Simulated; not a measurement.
{"formula": "FeB4", "space_group": "Pnnm", "property": "dilute substitutional solute", "of": {"solute": "Ti", "on_the_site_of": "Fe"}, "method": {"name": "r²SCAN supercell, relaxed in a fixed cell and corrected for its strain", "program": "dft", "known_error": "In pure non-magnetic metals, plain r²SCAN missed 22 measured heats of solution by 0.13 eV on average and up to 0.5, 32 changes of volume by 0.6 Å³ and up to 3.8, with transition metals' the worst, and 18 bindings with a vacancy by 0.07 eV and up to 0.2, and all three heats at saturation were 0.3 to 0.7 eV too high; no compound was checked; no magnet was checked in this functional."}, "notes": ["One atom of Ti took the place of one of Fe in a ferromagnetic supercell of 100 atoms that repeats every 9.2 Å, and the atoms were relaxed in the fixed cell.", "The remaining notes are on the crystal's structure and ground state.", "The measured crystal that matches it was made under high pressure, and may be only metastable at normal pressure.", "r²SCAN puts the magnetic metals Cr, Fe and Co too low in energy beside many of their compounds, so one that has been made can seem unstable, most of all where that element is among its competing phases."], "caution": "The crystal's structure or ground state is in some doubt; see the notes after the results.", "values": {"replaces": "Fe", "heat_of_solution_from_its_element_eV": -1.48, "chemical_potential_of_the_replaced_atom_for_that_heat_from_its_element_eV": -0.53, "heat_of_solution_at_saturation_eV": 1.86, "change_of_volume_Å3_per_solute_atom": 6.0}, "structure": {"cell": {"a": 4.516, "b": 5.251, "c": 2.997}, "sites": [["Fe", "2a", 0, 0, 0], ["B", "4g", 0.1618, 0.3731, 0], ["B", "4g", 0.2478, 0.6874, 0]], "relaxed_in": "r²SCAN", "starting_structure": "a measured one from the Crystallography Open Database"}, "ground_state": {"method": "r²SCAN", "program": "dft", "energy_above_hull_meV_per_atom": 14, "magnetic_order": "ferromagnetic", "kind_of_order_is_decided_in_this_method": false}, "notes_on_the_results": {"notes": ["Its heat of solution on Fe is −1.48 eV, counted from ω-Ti (space group P6/mmm, lower in r²SCAN than its usual form), so dissolving it gives off heat. That is for the growth of the host that favours the solute most, with a chemical potential, counted from the element at 0 K, of −0.53 eV for Fe, in equilibrium with elemental B and solid FeB from the Materials Project. At saturation the heat on Fe is 1.86 eV, with chemical potentials, counted from the elements at 0 K, of −3.35 eV for Ti and −0.53 eV for Fe, in equilibrium with elemental B, solid FeB from the Materials Project and solid TiB₂ from the Materials Project. The higher the heat at saturation, the less dissolves there. The other elements' sites weren't calculated, and may be cheaper.", "Relaxing moves the nearest atoms: 12 B by 0.04 Å outwards. The Ti stays on the site, and as nearest neighbours has 12 B at 2.03 to 2.28 Å. By the cell's stress and the host's bulk modulus, each atom of Ti would swell the crystal by 6.0 Å³, or 84% of a mean atom's volume. For the fixed cell's strain, 0.03 eV has been taken off its energy there. For a large misfit, larger cells changed the heats by up to 0.2 eV in our three tests, and may change them by more. The Ti has next to no moment. It changes the crystal's net moment by −3.61 μB. The supercell loses most of its net moment, so a lone defect's effect on the moment may be very different.", "No site between the atoms was calculated. The cell was relaxed again after the Ti had been pushed 0.3 Å off its place, so that no symmetry could hold it. That gained no more than 0.02 eV. A lower form may still have been missed. Zero-point motion and the entropy of vibrations are left out.", "The remaining notes are on the crystal's structure and ground state.", "The magnetic order is undecided, since the lowest states are too close to rank with confidence. DFT often gives a metal weak moments that the real one lacks, so this one's may not be real."]}, "run_times": {"this_property": ["Choice of a supercell: 2 s on 16 vCPUs (AMD EPYC).", "r²SCAN single point (10 atoms, 1,920 k-points, spin-polarised): 48 s on 16 vCPUs (AMD EPYC).", "r²SCAN single point, 5 runs: from 42 s (10 atoms, 1,920 k-points, spin-polarised) to 2.1 min (100 atoms, 192 k-points) on 16 vCPUs (AMD EPYC), summing to 5.7 min.", "r²SCAN relaxation in a fixed cell, 4 runs (100 atoms, 24 k-points, 6 steps): from 64 s to 2.0 min (spin-polarised) on 16 vCPUs (AMD EPYC), summing to 6.7 min.", "Together these used 3.5 vCPU-hours.", "Its runs, timed or not, include those on the perfect crystal, but not any shared ones behind its elements' energies and its competing phases."]}}